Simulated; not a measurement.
{"formula": "C9H12LiNO3", "space_group": "P-1", "property": "relaxed structure and formation energy", "method": {"name": "r²SCAN+rVV10", "program": "dft", "known_error": "On molecular and organic crystals with hydrogen in our tests, none with a Hubbard U, it put 14 formation energies 0.1 eV per atom below their measured enthalpies, and made volumes 5% too small, on average. Its competing phases and elements may have used any of our builds. Put on one zero, their energies agreed within 0.13 meV per atom in nine of ten, but about one magnetic run in fifty ended in another state."}, "notes": ["The hull is built from a list of measured and predicted phases of these elements, in the same method. Most of those were relaxed by a learned potential and then loosely by DFT, which in a few left the potential's cell as it was.", "The formation energy leaves out zero-point energy, which matters with so much hydrogen.", "An organic compound can lie far above the hull and still keep, since its bonds change only over high barriers.", "The groups are judged by their atoms' distances, and leave out bonds to metals.", "A label such as C1 counts that element's sites, in the structure's order.", "The formation energy is relative to bcc Li, graphite, O₂ molecules, N₂ molecules and H₂ molecules.", "Our list of phases has no other structure of this formula, so none was compared.", "The gap in r²SCAN+rVV10 is typically 20 to 30% too narrow, by our tests."], "values": {"formation_energy_eV_per_atom": -0.393, "energy_above_hull_meV_per_atom": 161, "cohesive_energy_eV_per_atom": 4.72, "band_gap_eV": 3.92, "gap_is_direct": false, "least_direct_gap_eV": 3.95, "density_g_per_cm3": 1.41, "volume_Å3_per_atom": 8.56, "magnetic_order": "none", "covalent_groups_of_non_metals_per_formula_unit": {"C5H4NO2": 1, "C4H8O": 1}, "dimensions_of_bonding": 1, "is_polar": false, "nearest_neighbours_Å": {"C–H": 1.07, "C–O": 1.24, "C–N": 1.38, "Li–O": 1.88}, "neighbours": {"Li": "4 O (1 at 1.88, 2 at 1.94 and 1 at 2.01 Å) [LiO₄ tetrahedron, angles 89 to 124°]", "C1 and C5": "1 H at 1.08 Å and 2 C at 1.37 to 1.43 Å (C–C–C 107 to 108°)", "C2 and C8": "1 H at 1.07 to 1.08 Å, 1 C at 1.37 Å and 1 N at 1.38 Å (C–C–N 108°)", "C3 and C4": "2 H at 1.09 to 1.10 Å (109° apart), 1 O at 1.44 Å and 1 C at 1.53 Å (O–C–C 105 to 106°)", "C6": "2 O at 1.24 and 1.26 Å (128° apart) and 1 N at 1.42 Å", "C7 and C9": "2 H at 1.09 Å (108° apart) and 2 C at 1.53 to 1.55 Å (C–C–C 104°)", "O1": "2 C at 1.44 Å (105° apart) and 1 Li at 1.94 Å", "O2": "1 C at 1.26 Å and 2 Li at 1.94 and 2.01 Å", "O3": "1 C at 1.24 Å and 1 Li at 1.88 Å", "N": "3 C (2 at 1.38 and 1 at 1.42 Å)", "H1, H2, H3, H4, H5, H6, H7, H8, H9, H10, H11 and H12": "1 C at 1.07 to 1.10 Å"}, "shortest_distances_of_other_pairs_Å": {"Li–Li": 2.81}, "lowest_mixture_of_other_formulas": [{"formula": "CH4", "space_group": "I-43m", "share_of_atoms": 0.288, "formation_energy_eV_per_atom": -0.258, "structure_is_from": "the Materials Project"}, {"formula": "NH3·H2O", "space_group": "Pbca", "share_of_atoms": 0.269, "formation_energy_eV_per_atom": -0.675}, {"formula": "C", "share_of_atoms": 0.269}, {"formula": "Li2CO3", "space_group": "C2/c", "share_of_atoms": 0.115, "formation_energy_eV_per_atom": -2.05, "structure_is_from": "the Materials Project"}, {"formula": "H2O", "space_group": "R-3", "share_of_atoms": 0.058, "formation_energy_eV_per_atom": -1.067, "structure_is_from": "the Materials Project"}], "energy_above_that_mixture_meV_per_atom": 161}, "structure": {"cell": {"a": 5.518, "b": 7.151, "c": 12.088, "alpha": 79.14, "beta": 85.66, "gamma": 71.9}, "sites": [["Li", "2i", 0.165, 0.0308, 0.073], ["C", "2i", 0.017, 0.7472, 0.4283], ["C", "2i", 0.0268, 0.7861, 0.313], ["C", "2i", 0.0078, 0.695, 0.7513], ["C", "2i", 0.2257, 0.5936, 0.9161], ["C", "2i", 0.2437, 0.2219, 0.538], ["C", "2i", 0.2915, 0.1122, 0.8402], ["C", "2i", 0.2872, 0.6655, 0.7142], ["C", "2i", 0.3842, 0.1665, 0.6338], ["C", "2i", 0.4315, 0.6089, 0.8263], ["O", "2i", -0.0075, 0.7256, 0.866], ["O", "2i", 0.118, 0.0938, 0.9114], ["O", "2i", 0.4828, 0.9065, 0.1413], ["N", "2i", 0.219, 0.1618, 0.7253], ["H", "2i", 0.1263, 0.1747, 0.2969], ["H", "2i", 0.0482, 0.4381, 0.2517], ["H", "2i", 0.211, 0.4415, 0.9373], ["H", "2i", 0.1788, 0.6993, 0.4829], ["H", "2i", 0.1849, 0.7797, 0.2544], ["H", "2i", 0.248, 0.6435, 0.9935], ["H", "2i", 0.3195, 0.2385, 0.4531], ["H", "2i", 0.3525, 0.5478, 0.6632], ["H", "2i", 0.3106, 0.8029, 0.6643], ["H", "2i", 0.414, 0.8742, 0.3541], ["H", "2i", 0.4853, 0.2761, 0.1628], ["H", "2i", 0.4152, 0.5317, 0.1687]], "relaxed_in": "r²SCAN+rVV10", "before_relaxation": {"source": "a measured one from the Crystallography Open Database", "space_group": "P-1", "cell": {"a": 5.431, "b": 7.625, "c": 12.092, "alpha": 84.58, "beta": 87.44, "gamma": 76.37}, "sites": [["Li", "2i", 0.162, 0.0418, 0.0746], ["C", "2i", 0.0214, 0.7311, 0.4113], ["C", "2i", 0.027, 0.773, 0.2999], ["C", "2i", 0.0349, 0.717, 0.74], ["C", "2i", 0.21, 0.6109, 0.9079], ["C", "2i", 0.2331, 0.2199, 0.5506], ["C", "2i", 0.2958, 0.0967, 0.8437], ["C", "2i", 0.3118, 0.6477, 0.7185], ["C", "2i", 0.3754, 0.1516, 0.6403], ["C", "2i", 0.4195, 0.5805, 0.8296], ["O", "2i", 0.0034, 0.7365, 0.8568], ["O", "2i", 0.1207, 0.0905, 0.915], ["O", "2i", 0.4736, 0.9414, 0.1414], ["N", "2i", 0.2171, 0.1555, 0.7328], ["H", "2i", 0.0274, 0.1648, 0.3029], ["H", "2i", 0.0608, 0.3694, 0.2817], ["H", "2i", 0.1615, 0.4954, 0.9311], ["H", "2i", 0.1638, 0.678, 0.456], ["H", "2i", 0.1741, 0.7559, 0.2529], ["H", "2i", 0.2589, 0.6591, 0.9747], ["H", "2i", 0.2929, 0.2326, 0.4759], ["H", "2i", 0.3422, 0.5484, 0.6688], ["H", "2i", 0.3884, 0.7457, 0.6838], ["H", "2i", 0.4457, 0.8917, 0.3603], ["H", "2i", 0.4534, 0.3527, 0.153], ["H", "2i", 0.4977, 0.5501, 0.1684]]}}, "measured": ["Measured at 153 K: a = 5.431 Å, b = 7.625 Å, c = 12.092 Å, α = 84.58°, β = 87.44° and γ = 76.37° (Gauld et al., Chemical Communications, 2019; COD 7122841). The relaxed volume is 8.1% smaller. In the measured cell, the relaxed fractional coordinates put every atom but H within 0.28 Å of its measured place, and every H within 0.60 Å. A measured place of H is often rough, above all where it was found with X-rays, which hardly see H and put it too near the atom that it is bonded to."], "notes_on_the_results": {"notes": ["DFT reaches this structure both by itself and after a learned potential has taken the relaxation's first steps. No distortion of lower symmetry was looked for, except any that an order of spins or orbitals brings, so the crystal may be unstable against one.", "Its volume ends 8% smaller and its cell's b ends 6% shorter than in the measured structure from which it began. The calculation leaves out thermal and zero-point expansion.", "Through its 4 O, Li shares an edge with 1 Li. That count leaves out C and N.", "The strongest bonds, judged by their lengths, form chains, and the shortest contact between those is H–H at 2.22 Å. Between atoms other than H it is C–O at 3.52 Å.", "No moments survive from a start with parallel spins.", "The band gap is indirect, from a point near k = (−0.33, 0.09, 0.48) to a point near k = (0.07, −0.23, 0.17). The least direct gap lies at a point near k = (0.16, −0.14, 0.21). Here k is in the reciprocal axes of the conventional cell."]}, "run_times": {"relaxation_and_ground_state": ["The learned potential PET-MAD, first guess at the structure, which DFT may not use (52 atoms): 49 s on 4 vCPUs (AMD EPYC).", "r²SCAN+rVV10 single point, 2 runs (52 atoms, 24 k-points, spin-polarised): 12 to 16 s each on 16 vCPUs (AMD EPYC).", "r²SCAN+rVV10 relaxation, 5 runs (52 atoms): from 8 s (18 k-points, 2 steps) to 39 s (24 k-points, 19 steps) on 16 vCPUs (AMD EPYC), summing to 1.8 min.", "r²SCAN+rVV10 single point with band energies, 3 runs (52 atoms, 24 k-points): from 10 s (bands at 15 k-points) to 23 s (bands at 108 k-points) on 16 vCPUs (AMD EPYC), summing to 49 s.", "Together these used 53 vCPU-minutes."]}}